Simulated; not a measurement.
{"formula": "Tl2YAcSe4", "space_group": "P2/m", "property": "Bader charges", "method": {"name": "r²SCAN+rVV10, with Bader's analysis of the density", "program": "our DFT code", "known_error": "In our tests on over 100 crystals, our DFT code's and VASP's mean charges of an element differed by 0.01 e in the median, and by about 0.3 e at most, in perchlorates, where our DFT code's match a calculation with all the electrons."}, "notes": ["A Bader charge is not an oxidation state: in a salt it's usually smaller, and in an alloy it also counts how the atoms share the space.", "Our own script averages the atoms' charges, and gives any maximum of the density on a bond between two like atoms of a non-metal or metalloid to those atoms.", "The values leave out spin–orbit coupling.", "The remaining notes are on the crystal's structure and ground state.", "The gap in r²SCAN+rVV10 is typically 20 to 30% too narrow, by our tests."], "structure": {"cell": {"a": 7.536, "b": 4.337, "c": 8.039, "beta": 108.04}, "sites": [["Tl", "1a", 0, 0, 0], ["Tl", "1e", 0.5, 0.5, 0], ["Y", "1f", 0, 0.5, 0.5], ["Ac", "1g", 0.5, 0, 0.5], ["Se", "2m", 0.2198, 0, 0.7094], ["Se", "2n", 0.2421, 0.5, 0.2828]], "relaxed_in": "r²SCAN+rVV10", "starting_structure": "a calculated one from the Alexandria database"}, "values": {"mean_charges_e": {"Tl": 0.56, "Y": 1.97, "Ac": 1.97, "Se": -1.27}, "mean_basin_volumes_Å3": {"Tl": 32.0, "Y": 15.9, "Ac": 25.3, "Se": 36.2}}, "ground_state": {"method": "r²SCAN+rVV10", "program": "our DFT code", "energy_above_hull_meV_per_atom": 37, "magnetic_order": "none"}, "run_times": {"this_property": ["Our DFT code, r²SCAN+rVV10 single point with Bader charges (8 atoms, 144 k-points): 61 s on 4 vCPUs (Intel Xeon)."]}}